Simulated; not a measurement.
{"property": "adsorption energy", "adsorbate": "O", "adsorbate_name": "oxygen atom", "adsorbate_formula": "O", "surface": "bare Ir(111)", "series": ["Adsorption of single atoms on bare Ir(111), changing the element", "Adsorption of OHx on bare Ir(111), changing the number of H", "Adsorption of O on the close-packed faces of bare metals, changing the metal"], "definition": "The energy of the slab with one adsorbate, less those of the relaxed clean slab and the free adsorbate, so that a negative one means binding. It has no zero-point, thermal or spin–orbit term.", "method": "Plane-wave PAW DFT, with a dipole correction and Gaussian smearing of 0.2 eV, extrapolated to none. r²SCAN+rVV10 relaxed the slabs at a cutoff of 570 eV with a shifted 2×2 mesh, and their energies are single points with a shifted 3×3 mesh. rev-vdW-DF2, vdW-DF2 and RPBE each relaxed the lowest structure and its references again, with no search of its own (so a looser form may be lower in it) and with the slab scaled to its own lattice, at 510 eV (570 for vdW-DF2). The free adsorbate is in a box, at Γ with 0.01 eV of smearing. The DFT code's cutoffs are the middle of a smooth edge, and its single points have its search for lower electronic states. The slab's runs have no spin, and that with the adsorbate was tested for a magnetic state.", "slab": "The slab was cut from the bulk crystal, with 4 atomic layers. The lowest 2 are held at the bulk's places. Its cell has 64 Ir, and one adsorbate on one side, which is 0.98 per nm².", "search": "The learned potential PET-MAD with D3 and another learned potential proposed poses from 128 starts and 8 further moves. DFT took a few steps in 3 trials, and went on to relax 2. The search didn't look for reactions with the surface or for sites beneath it, which may lie lower. Starts were put in contact, so a barrier may lie between the gas and a structure here.", "known_errors": "Against 21 measured energies of atoms, CH₃, CO and NO on late transition metals, most at a higher coverage than ours, r²SCAN+rVV10 failed our check. It missed them by 0.55 eV on average (23% of their mean), always binding too strongly, and changes between like cases by 0.14 eV (38%). The other methods' errors in the energies were 20% in rev-vdW-DF2, 8% in vdW-DF2 and 8% in RPBE. For CO and NO alone r²SCAN+rVV10's error was 51%, and it put CO on another site on 4 of 5 metals where it is measured on top. Against the RPA on its own structures, on Cu, Ru, Mo and TiN, r²SCAN+rVV10 bound molecules more strongly by 0.42 eV on average (44%, in 38 cases), and atoms and radicals by 0.45 eV (12%, in 17). rev-vdW-DF2 did so by 21% and 13%. In 70 random cases, two searches that were at least as thorough as this one differed by over 0.05 eV in five (by up to 1.2 eV, or about 50%), and in a sixth only one of them found a minimum with the molecule whole. So a lower structure is missed in a few per cent or more. In 25 cases, 1.3 to 2 times the area moved the energy by 0.02 eV on average (1%), and 0.19 at most. On ten metallic faces two more held layers moved CO's and O's energies by 0.06 eV on average (2%), and by 0.13 at most. ", "adsorption_energy_eV": {"r²SCAN+rVV10": -4.79, "rev-vdW-DF2": -4.98, "vdW-DF2": -4.48, "RPBE": -4.37}, "agreement": "The 4 functionals agree on the sign. They span 0.61 eV, or 13% of r²SCAN+rVV10's value.", "the_same_from_half_of_O2_eV": {"r²SCAN+rVV10": -1.96, "rev-vdW-DF2": -1.89, "vdW-DF2": -1.78, "RPBE": -1.47}, "in_r²SCAN+rVV10": {"geometry": {"about": "A bond here is a distance within 0.4 Å of the sum of two covalent radii, or 0.3 Å with H.", "binding": "It is bonded to 3 Ir of the surface, in a hollow with no atom of the next layer beneath it.", "bonds_to_the_surface": {"adsorbate O to surface Ir": {"ang": [2.03, 2.03, 2.03], "bond_index_ICOBI": [0.45, 0.45, 0.45]}}, "height_of_its_lowest_O_over_the_outermost_Ir_ang": 1.31, "largest_move_in_the_slab_but_for_H_ang": {"Ir": 0.09}, "shortest_distance_to_its_periodic_images_ang": 10.84}, "parts_of_the_energy_eV": {"straining_the_slab": 0.18, "joining_the_two_in_those_shapes": -4.97}, "rVV10's_term_within_the_whole_eV": -0.12, "bader_charges_e": {"net_on_the_adsorbate's_atoms": -0.81, "at_its_closest_bonds_before_and_after": {"surface Ir": [-0.07, 0.2]}}, "work_function_clean_and_covered_eV": [5.63, 5.69], "d_band_centre_of_the_clean_site_from_the_fermi_level_eV": {"Ir": -2.32}, "moments_muB": {"free_adsorbate": 2.0, "clean_slab": 0.0, "slab_with_the_adsorbate": 0.0, "of_which_on_the_adsorbate_by_hirshfeld": 0.0}, "vibrations": {"about": "Harmonic and unscaled. The slab is fixed. Modes against the surface are rough, and those under 100 cm⁻¹ aren't listed.", "adsorbed_per_cm": [512, 366, 363], "change_of_zero_point_energy_on_adsorption_eV": 0.08}, "other_relaxed_structures": [{"binding": "It is bonded to 3 Ir of the surface, in a hollow with an atom of the next layer beneath it.", "closest_bonds": ["adsorbate O to surface Ir, 2.02 Å", "adsorbate O to surface Ir, 2.02 Å"], "energy_from_the_same_zero_eV": -4.54}], "structure": {"about": "In Å, from the slab's nearest atom, with z along the outward normal.", "cell_ang": [[10.844, 0.0, 0.0], [-5.422, 9.391, 0.0], [0.0, 0.0, 24.0]], "adsorbate": ["O 1.39 -0.80 1.24"], "nearest_atoms_of_the_slab": ["Ir 0.00 0.00 0.00", "Ir 1.40 -2.40 -0.01", "Ir 2.78 -0.01 -0.01", "Ir 1.39 2.38 -0.08", "Ir -1.36 -2.39 -0.08", "Ir 4.15 -2.40 -0.08", "Ir 1.39 0.76 -2.26", "Ir 0.04 -1.59 -2.26", "Ir 2.75 -1.59 -2.25", "Ir -1.32 2.32 -0.08"]}}, "as_the_other_functionals_relaxed_it": {"rev-vdW-DF2": {"lattice_longer_by_percent": 0.6, "bond_from_its_O_to_Ir_ang": 2.05}, "vdW-DF2": {"lattice_longer_by_percent": 4.0, "bond_from_its_O_to_Ir_ang": 2.08}, "RPBE": {"lattice_longer_by_percent": 1.4, "bond_from_its_O_to_Ir_ang": 2.06}}, "orbital_levels_from_the_vacuum_eV": {"about": "An empty level within 1.2 eV of the vacuum is left out.", "r²SCAN+rVV10": {"free_adsorbate": {"highest_filled": -7.89, "lowest_empty": -5.43}}}, "runs_below": "They are those on the slab with its adsorbate, and any that ran out of memory. The references' had like inputs, and are left out with their warnings. The first steps were stopped after six on purpose, which the DFT code can call a failure.", "run_times": ["relaxations with a learned potential, and not DFT (65 atoms): 4 s on one shared H100.", "search for poses with the learned potential PET-MAD-S 1.6.0 and D3 (65 atoms): 380 s on 16 vCPUs (AMD EPYC).", "r²SCAN+rVV10 first steps from several poses in the DFT code (65 atoms): 418 s on 8 vCPUs (AMD EPYC).", "r²SCAN+rVV10 forces at displaced structures, for vibrations, in the DFT code (65 atoms): 421 s on 8 vCPUs (AMD EPYC).", "r²SCAN+rVV10 single point (65 atoms): 1,133 s on 16 vCPUs (AMD EPYC).", "r²SCAN+rVV10 single point (65 atoms): 259 s on 8 vCPUs (AMD EPYC).", "rev-vdW-DF2 relaxation (65 atoms): 108 s on 8 vCPUs (AMD EPYC).", "rev-vdW-DF2 single point (65 atoms): 96 s on 8 vCPUs (AMD EPYC).", "vdW-DF2 relaxation (65 atoms): 178 s on 8 vCPUs (AMD EPYC).", "vdW-DF2 single point (65 atoms): 103 s on 8 vCPUs (AMD EPYC).", "RPBE relaxation (65 atoms): 93 s on 8 vCPUs (AMD EPYC).", "RPBE single point (65 atoms): 89 s on 8 vCPUs (AMD EPYC)."]}